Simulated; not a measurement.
{"formula": "BaGaIrO6", "space_group": "P312", "property": "magnetic ground state among collinear orders", "method": {"name": "r²SCAN", "program": "The DFT code, and the DFT code for spin–orbit coupling, in r²SCAN's locally collinear form", "known_error": "On insulators without a U in our tests, it told rightly whether a magnet has a net moment or is an antiferromagnet in 124 of 135, missed measured ordered moments by 0.4 μB on average, and gave an order to 9 of 22 that really have none. Its competing phases and elements may have used one too. Put on one zero, their energies agreed within 0.13 meV per atom in nine of ten, but about one magnetic run in fifty ended in another state."}, "notes": ["The moments are spins alone, and a site's is that within a sphere whose radius is about 0.4 of its atom's shortest bond. That holds only a third to three quarters of a 4d or 5d ion's spin.", "The values with spin–orbit coupling rest on a further run, with no atom moved and the spins started along c. All the others leave it out.", "The magnetic orders were compared without spin–orbit coupling, which is strong on Ir, and can change which is lowest."], "caution": "Some of these results are doubtful; see the notes after them.", "values": {"magnetic_order": "antiferromagnetic", "kind_of_order_is_decided_in_this_method": false, "net_moment_μB_per_formula_unit": 0.0, "site_moments_μB": {"Ir": [0.64, -0.64], "O": {"from": -0.18, "to": 0.18}}, "with_spin_orbit": {"sizes_of_spin_moments_μB": {"Ir": 0.58, "O": {"from": 0.07, "to": 0.17}}}, "without_it_on_the_same_k_points": {"sizes_of_spin_moments_μB": {"Ir": 0.65, "O": {"from": 0.06, "to": 0.18}}}, "list_of_orders_from_another_structure_or_filling": [{"order": "spins opposed in 2/3 of the Ir–Ir pairs at 5.19 Å and all at 5.72 Å", "energy_meV_per_magnetic_atom": -19.7}, {"order": "spins opposed in 2/3 of the Ir–Ir pairs at 5.19 Å and none at 5.72 Å", "energy_meV_per_magnetic_atom": -7.8}, {"order": "the ground state's order (spins opposed in 2/3 of the Ir–Ir pairs at 5.19 Å and half at 5.72 Å)", "energy_meV_per_magnetic_atom": -7.0}, {"order": "parallel spins", "energy_meV_per_magnetic_atom": 0}]}, "structure": {"cell": {"a": 5.2, "c": 5.69}, "sites": [["Ba", "1a", 0, 0, 0], ["Ga", "1d", "1/3", "2/3", 0.5], ["Ir", "1f", "2/3", "1/3", 0.5], ["O", "6l", 0.3986, 0.0117, 0.6914]], "relaxed_in": "r²SCAN", "starting_structure": "a calculated one from the Alexandria database"}, "ground_state": {"method": "r²SCAN", "program": "The DFT code, and the DFT code for spin–orbit coupling, in r²SCAN's locally collinear form", "energy_above_hull_meV_per_atom": 83}, "notes_on_the_results": {"notes": ["By their coarse meshes of k-points, the list's energies can be several meV off.", "The runs in the list of orders had another structure, spin state or filling of the orbitals than the ground state, so their energies don't measure the coupling of its spins.", "The magnetic order is undecided, since the states that were compared may fill their orbitals differently. The values are for the one that ends lowest. Spins are opposed in 2/3 of the Ir–Ir pairs at 5.20 Å and in half at 5.69 Å.", "This is the lowest state found from eight collinear starts. The list's distances and energies, per Ir, are from rougher runs with fewer k-points, on the structure to which parallel spins first relaxed. With the two compared states relaxed and with the full k-points, this state lies 31 meV per Ir below parallel spins. The order that is lowest in the list ends 8.3 meV per Ir above this one. The list leaves out further states, from +7.4 up.", "The starting structure's symmetry leaves electrons in a partly filled degenerate level, which this order's lower symmetry splits. Parallel spins weren't found with it split alike, so the difference between the two isn't a coupling of spins alone.", "In its magnetic order, a distortion strains the crystal by up to 2.9% and shifts atoms by up to 0.10 Å, which is averaged out in the structure that is given. Before that averaging, Ir has 6 O at 1.86 to 1.95 Å.", "Without a U, the gap in r²SCAN of a compound with moments on an open d shell can be several times too narrow.", "The two runs' gaps are 0.33 eV with the coupling and 0.43 eV without it. The gap with the coupling is given as it stands, so its difference from the ground state's own gap includes the change of PAW data. The spins' common axis was held where it started, and another may be lower in energy.", "With spin–orbit coupling, Ir's spin density can point many ways within each atom, and r²SCAN has no unique form for that. The run with it takes the locally collinear form, which follows the spin's direction at each point. The gap and Ir's spin can depend strongly on that choice, and on the code. The projected form, which is the DFT code's default and takes only the spin along one axis, tends to give narrower gaps, and the multicollinear form wider ones. None is known to be the most accurate.", "The integral of the spin density's size, whatever its direction, is 1.82 μB per formula unit with the coupling and 1.95 without it."]}}